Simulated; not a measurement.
{"formula": "CrUS4", "space_group": "P2/m", "property": "electric field gradients and quadrupole couplings", "method": {"name": "r²SCAN+rVV10", "program": "dft", "known_error": "In our tests on 74 crystals, none a known magnet or with a U, 83 quadrupole couplings lay typically 10% from the measured ones, but small ones can be far off, and in four salts with nearly degenerate d orbitals Fe's Mössbauer splittings were mostly 1.6 to 3 times too large."}, "notes": ["The gradients are for atoms at rest. Vzz is the tensor's principal value of largest size. A coupling is the size of eQVzz/h, for the isotope's tabulated quadrupole moment Q (Stone, IAEA, INDC(NDS)-0833, 2021). A site's number counts its element's sites in the structure's order.", "Spin–orbit coupling is left out, which can move the gradients at and beside U. In our tests it moved some heavy elements' by next to nothing, and Bi's in Bi₂Se₃ by over half.", "The gradients are those of the magnetic state, whose order, uneven filling of the orbitals or slight distortion can give a site a gradient or an asymmetry that the structure's symmetry forbids. Where it makes a site's atoms differ, the largest is given. An NQR line leaves out the hyperfine field of that order, which would split it.", "The remaining notes are on the crystal's structure and ground state.", "A partly filled 5f shell has several states in r²SCAN, and a calculation can end in one that is up to 0.1 eV per atom above the lowest, with another gap and another ranking of the magnetic orders.", "The ground state's moments on uranium are the spins alone, without the orbital moments that spin–orbit coupling brings. The real moments on uranium, and their order, may be quite different, or they may vanish.", "r²SCAN puts the filled 5f levels of uranium too high and the empty ones too low, so the real gap may be much wider than r²SCAN's.", "With spin–orbit coupling a gap in r²SCAN+rVV10 is usually too narrow, so it needn't be nearer the real one than the gap without.", "r²SCAN+rVV10 can choose the wrong magnetic order, or give one to a crystal that really has none."], "caution": "The crystal's structure or ground state is in some doubt; see the notes after the results.", "values": {"sites": {"Cr": {"Vzz_1e21_V_per_m2": -2.11, "asymmetry": 0.6, "isotope": "53Cr", "quadrupole_coupling_size_MHz": 7.66, "highest_NQR_line_MHz": 4.06}, "U": {"Vzz_1e21_V_per_m2": null}, "S1": {"Vzz_1e21_V_per_m2": 4.55, "asymmetry": 0.42, "Vzz_axis": "towards a neighbouring Cr", "isotope": "33S", "quadrupole_coupling_size_MHz": 7.64, "highest_NQR_line_MHz": 3.93}, "S2": {"Vzz_1e21_V_per_m2": -5.21, "asymmetry": 0.7, "Vzz_axis": "at 81° to its shortest bond (to Cr)", "isotope": "33S", "quadrupole_coupling_size_MHz": 8.74, "highest_NQR_line_MHz": 4.72}}}, "structure": {"cell": {"a": 6.159, "b": 3.766, "c": 5.809, "beta": 89.54}, "sites": [["Cr", "1a", 0, 0, 0], ["U", "1e", 0.5, 0.5, 0], ["S", "2m", 0.3113, 0, 0.2484], ["S", "2n", 0.1452, 0.5, 0.7703]], "relaxed_in": "r²SCAN+rVV10", "starting_structure": "a calculated one from the Alexandria database"}, "ground_state": {"method": "r²SCAN+rVV10", "program": "dft", "energy_above_hull_meV_per_atom": 75, "magnetic_order": "ferromagnetic", "kind_of_order_is_decided_in_this_method": false}, "notes_on_the_results": {"notes": ["In 10²¹ V/m², Vzz comes out as +17.9 (asymmetry 0.31) at U. That isn't given as a value, since the f shell may be partly filled, and this calculation can't be relied on for which of its orbitals are filled.", "By Löwdin's projections, S1's p orbital along the axis of Vzz holds 1.44 electrons, and the two across it 1.49 each on average; S2's p orbital along the axis of Vzz holds 1.52 electrons, and the two across it 1.48 each on average. These counts move charge from anions to cations, so they compare only between sites with like neighbours, and to about 0.03 electron. In our tests an imbalance of under 0.2 electron followed the gradient poorly.", "The remaining notes are on the crystal's structure and ground state.", "The magnetic order is undecided, since the lowest states are too close to rank with confidence."]}, "run_times": {"this_property": ["r²SCAN+rVV10 single point with electric field gradients (6 atoms, 288 k-points, spin-polarised): 28 s on 16 vCPUs (Intel Xeon).", "r²SCAN+rVV10 single point (6 atoms, 288 k-points, spin-polarised): 32 s on 16 vCPUs (Intel Xeon).", "Together these used 16 vCPU-minutes."]}}